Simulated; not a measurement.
{"formula": "Y8Ag2Zn", "space_group": "C2/m", "property": "electric field gradients and quadrupole couplings", "method": {"name": "r²SCAN", "program": "dft", "known_error": "In our tests on 74 crystals, none a known magnet or with a U, 83 quadrupole couplings lay typically 10% from the measured ones, but small ones can be far off, and in four salts with nearly degenerate d orbitals Fe's Mössbauer splittings were mostly 1.6 to 3 times too large."}, "notes": ["The gradients are for atoms at rest. Vzz is the tensor's principal value of largest size. A coupling is the size of eQVzz/h, for the isotope's tabulated quadrupole moment Q (Stone, IAEA, INDC(NDS)-0833, 2021). A site's number counts its element's sites in the structure's order.", "The gradients are those of the magnetic state, whose order, uneven filling of the orbitals or slight distortion can give a site a gradient or an asymmetry that the structure's symmetry forbids. Where it makes a site's atoms differ, the largest is given. An NQR line leaves out the hyperfine field of that order, which would split it."], "caution": "Some of these results are doubtful; see the notes after them.", "structure": {"cell": {"a": 17.827, "b": 5.231, "c": 6.903, "beta": 107.31}, "sites": [["Y", "4i", 0.092, 0, 0.4534], ["Y", "4i", 0.1673, 0, 0.9776], ["Y", "4i", 0.3026, 0, 0.6851], ["Y", "4i", 0.4702, 0, 0.2144], ["Ag", "4i", 0.317, 0, 0.2809], ["Zn", "2a", 0, 0, 0]], "relaxed_in": "r²SCAN", "starting_structure": "a calculated one from the Alexandria database"}, "values": {"sites": {"Y1": {"Vzz_1e21_V_per_m2": -1.55, "asymmetry": 0.04}, "Y2": {"Vzz_1e21_V_per_m2": -3.25, "asymmetry": 0.09}, "Y3": {"Vzz_1e21_V_per_m2": 2.88, "asymmetry": 0.26}, "Y4": {"Vzz_1e21_V_per_m2": -1.94, "asymmetry": 0.36}, "Ag": {"Vzz_1e21_V_per_m2": -10.2, "asymmetry": 0.58}, "Zn": {"Vzz_1e21_V_per_m2": 0.77, "asymmetry": 0.01, "Vzz_axis": "at 57° to its shortest bond (to Y)", "isotope": "67Zn", "quadrupole_coupling_size_MHz": 2.26, "highest_NQR_line_MHz": 0.679}}}, "ground_state": {"method": "r²SCAN", "program": "dft", "energy_above_hull_meV_per_atom": 27, "magnetic_order": "ferromagnetic", "kind_of_order_is_decided_in_this_method": false}, "notes_on_the_results": {"notes": ["At Y1, Y2, Y3, Y4 and Ag, a coarser mesh of k-points may change the gradient by up to a quarter, or by 0.04 × 10²¹ V/m² where it is small.", "The remaining notes are on the crystal's structure and ground state.", "The magnetic order is undecided, since a rougher run with opposed spins, which are slight within the atomic spheres, ended near or below parallel spins and wasn't followed up. DFT often gives a metal weak moments that the real one lacks, so this one's may not be real."]}, "run_times": {"this_property": ["r²SCAN single point with electric field gradients, 2 runs (11 atoms, spin-polarised): 65 s (648 k-points) and 66 s (315 k-points) on 16 vCPUs."]}}